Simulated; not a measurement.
{"formula": "Sr3Pt7Sn2", "space_group": "R-3m", "property": "orbital make-up of the electronic states", "method": {"name": "r²SCAN, with Löwdin's projections of the states", "program": "our DFT code", "known_error": "In our tests on 61 crystals, our DFT code and VASP agreed within 0.05 eV on a centre and 1 point on a share nine times in ten, but another choice of orbitals often changes a share by 10 to 60% of itself, and typically moves a centre by 0.1 eV, or by 0.3 for an early metal's d and 0.7 for a metal's p."}, "notes": ["Our DFT code projects the states on free atoms' orbitals, made orthogonal by Löwdin's method, and our own script averages over energy, so counts and shares are approximate.", "A shell's centre is the mean energy of the middle 80% of its filled states, over all its element's atoms, and its marks are the means around their 10% and 90% points. Its count includes its share of the bonds, so a formally empty shell has one too.", "Energies are from the Fermi level, and states are counted down to −12 eV, or −17 for Sn 5s and Sn 5p. A shell may have gaps between its marks, so its centre is a mean and needn't be a level. Weight in a distant band can pull a mark far out, and the centre too.", "Densities of states are of both spins, and are converged to about 5%, except beside narrow peaks and in dips. Those at the Fermi level are averaged over about 0.1 eV, so beside a steep edge they take in its tail.", "The rest of the states lies in shells that aren't named, such as most elements' outer s, or in no orbital, as between the atoms. Most metals' empty p shells aren't projected on, so their neighbours' counts and shares take in part of that weight.", "The empty d shell of Sr is projected on for the shares, and not for the counts.", "The d shell of Sr is wide enough to take in part of the neighbours' states, so its weight at the Fermi level can be too high.", "These states are calculated without spin–orbit coupling, which would split Pt 5d and Sn 5p."], "values": {"filled_shells": {"Pt 5d": {"electrons_per_atom": 9.2, "centre_eV": -3.26, "lower_mark_eV": -5.2, "upper_mark_eV": -1.4}, "Sn 5s": {"electrons_per_atom": 1.5, "centre_eV": -8.35, "lower_mark_eV": -10.6, "upper_mark_eV": -2.0}, "Sn 5p": {"electrons_per_atom": 2.8, "centre_eV": -4.32, "lower_mark_eV": -7.4, "upper_mark_eV": -0.6}}, "states_at_the_fermi_level_per_eV_per_atom": 0.34, "mean_states_per_eV_per_atom_in_ranges_from_the_fermi_level": {"−1.5 to 0 eV": 0.5, "−0.3 to 0 eV": 0.36, "0 to 0.3 eV": 0.33, "0 to 1.5 eV": 0.4}, "shares_at_the_fermi_level_percent": {"Pt 5d": 45, "Sn 5p": 17, "Sr 4d": 16, "Sn 5s": 2, "the rest": 21}, "states_at_the_fermi_level_per_eV_per_atom_of_its_element": {"Sr 4d": 0.21, "Pt 5d": 0.26, "Sn 5s": 0.037, "Sn 5p": 0.34}}, "structure": {"cell": {"a": 5.725, "c": 26.108}, "sites": [["Sr", "3a", 0, 0, 0], ["Sr", "6c", 0, 0, 0.1416], ["Pt", "3b", 0, 0, 0.5], ["Pt", "18h", 0.1647, 0.8353, 0.4149], ["Sn", "6c", 0, 0, 0.3317]], "relaxed_in": "r²SCAN", "starting_structure": "a calculated one from the Alexandria database"}, "ground_state": {"method": "r²SCAN", "program": "our DFT code", "energy_above_hull_meV_per_atom": 73, "magnetic_order": "none"}, "notes_on_the_results": {"notes": ["Within 1.5 eV of the Fermi level the density of states, per eV and atom and averaged over about 0.1 eV, is highest (0.77) at −0.70 eV. It stays above half of that from −1.28 to −0.23 eV. Within 1.5 eV of the Fermi level it is lowest (0.25) at −1.40 eV."]}, "run_times": {"this_property": ["Our DFT code, r²SCAN single point with density of states, 2 runs (12 atoms, 7×7×7 k-mesh, 14×14×14 k-mesh for the density of states): 32 to 34 s each on 16 vCPUs (AMD EPYC).", "Of these, the runs added for the analysis of the shells (methods run: r²SCAN) used 9.1 vCPU-minutes.", "Of these, the runs added for the analysis of the Fermi level (methods run: r²SCAN) used 8.5 vCPU-minutes.", "A calculation may also rest on runs that weren't added for it."]}}